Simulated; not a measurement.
{"series": "ZrO2 with 4 X on cation sites, 2 Ti on cation sites and 2 anion vacancies, in a cell of 32 formula units, stress-free", "what_changes": "the element X", "about": "These values are gathered from the members' own records, and the series may have further members that aren't given here. A pair of members is compared in the methods that have both. The methods disagree on it if two put it in opposite orders, each by more than any stated margin, and it's otherwise too close to tell if one is within that margin. Signs are counted likewise. A percentage is null where the mean size is within the margin. Agreement between methods doesn't show that they're right.", "quantities": [{"quantity": "the monoclinic (P2₁/c) phase's energy over the polar phase's, in meV per formula unit"}, {"quantity": "the tetragonal (P4₂/nmc) phase's energy over the polar phase's, in meV per formula unit"}, {"quantity": "the polar phase's gap, in eV", "methods_and_checks": ["DFT, from structures that the learned potential PET-MAD proposed. Each semilocal functional has its own relaxations, and any other method is a single point on those of r²SCAN+rVV10. The gap counts a defect's level. The nearest checks against measurements follow. The HSE06 gap, against a film of Hf0.5Zr0.5O2: 6% too high on 1 value (mark 10%). This met our marks."], "agreement": {"margin": 0.03, "all methods": {"on_each_pair's_order": {"agree": 4, "disagree": 0, "too_close_to_tell": 2}}, "r²SCAN against r²SCAN+rVV10": {"on_each_pair's_order": {"agree": 4, "disagree": 0, "too_close_to_tell": 2}, "mean_difference": 0.0075, "mean_absolute_difference_as_percent_of_the_mean_size": 0.5}, "HSE06 against r²SCAN+rVV10": {"on_each_pair's_order": {"agree": 5, "disagree": 0, "too_close_to_tell": 1}, "mean_difference": 1.21, "mean_absolute_difference_as_percent_of_the_mean_size": 36.4}, "PBEsol against r²SCAN+rVV10": {"on_each_pair's_order": {"agree": 2, "disagree": 0, "too_close_to_tell": 1}, "mean_difference": -0.38, "mean_absolute_difference_as_percent_of_the_mean_size": 11.4}, "LDA against r²SCAN+rVV10": {"on_each_pair's_order": {"agree": 2, "disagree": 0, "too_close_to_tell": 1}, "mean_difference": -0.383, "mean_absolute_difference_as_percent_of_the_mean_size": 11.5}}}, {"quantity": "the barrier to uniform reversal across the cation planes, in meV per formula unit"}, {"quantity": "the barrier on the lowest free path found, in meV per formula unit"}, {"quantity": "the polarisation that reverses across the cation planes, in μC/cm²", "methods_and_checks": ["DFT, from structures that the learned potential PET-MAD proposed. Each semilocal functional has its own relaxations, and any other method is a single point on those of r²SCAN+rVV10. The nearest checks against measurements follow, for r²SCAN+rVV10. The polarisation by the tetragonal route, against spontaneous ones inferred from Y-doped HfO2 films: 12% off on 3 values (mark 20%). This met our marks. That polarisation, against √3 times the remanent one of (111) HfO2 films with Ce, Y or Zr: 2.1 times as large on 5 values (mark 20%); the changes are 46% off; 2 of 2 go the right way. This missed our marks. A remanent value counts only the part of a film that is polar and switches."], "agreement": {"margin": 0.3, "all methods": {"on_each_pair's_order": {"agree": 1, "disagree": 0}}, "r²SCAN against r²SCAN+rVV10": {"on_each_pair's_order": {"agree": 1, "disagree": 0}, "mean_difference": 0.4, "mean_absolute_difference_as_percent_of_the_mean_size": 0.6}, "PBEsol against r²SCAN+rVV10": {"on_each_pair's_order": {"agree": 1, "disagree": 0}, "mean_difference": -0.15, "mean_absolute_difference_as_percent_of_the_mean_size": 0.2}, "LDA against r²SCAN+rVV10": {"on_each_pair's_order": {"agree": 1, "disagree": 0}, "mean_difference": 1.35, "mean_absolute_difference_as_percent_of_the_mean_size": 1.9}}}]}